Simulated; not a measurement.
{"formula": "YCo2Al", "space_group": "Pmma", "property": "magnetocrystalline anisotropy and orbital moments", "method": {"name": "r²SCAN with spin–orbit coupling, in the projected form, by second variation, summed by tetrahedra, without the spins' canting", "program": "dft", "known_error": "On 20 ferromagnetic metals in our tests, given their measured structures and orders, it had the measured easy direction for 16 and the anisotropy constant within a factor of two for 10, but another order can reverse its sign. r²SCAN has no unique form for spins that can tilt. On 60 random magnets with small cells, in the DFT code but with smearing, older PAW data and coarser k-meshes, the spin–orbit part in its multicollinear form, which we trust less, differed from the projected form's by a median of 21%, and had the other sign for 6."}, "notes": ["The anisotropy field is 2K/M, the magnetic hardness is √(K/μ₀M²), and the bound on the energy product is for a coercivity as large as that field.", "The anisotropy is for 0 K, and includes the dipolar energy. We haven't tested the orbital moments against measurements.", "An element's sites are numbered as they come in the structure.", "The remaining notes are on the crystal's structure and ground state.", "r²SCAN puts the magnetic metals Cr, Fe and Co too low in energy beside many of their compounds, so one that has been made can seem unstable, most of all where that element is among its competing phases.", "r²SCAN can give a metal moments that are too large, or that the real one lacks, and can choose the wrong order."], "caution": "The crystal's structure or ground state is in some doubt; see the notes after the results.", "structure": {"cell": {"a": 4.895, "b": 3.965, "c": 6.904}, "sites": [["Y", "2e", 0.25, 0, 0.3111], ["Co", "2b", 0, 0.5, 0], ["Co", "2e", 0.25, 0, 0.9019], ["Al", "2f", 0.25, 0.5, 0.6665]], "relaxed_in": "r²SCAN", "starting_structure": "a calculated one from the Alexandria database"}, "values": {"anisotropy_constant_MJ_per_m3": 0.67, "anisotropy_energy_meV_per_magnetic_atom": 0.14, "easy_axis": "b", "hard_axis": "c", "direction_is_clear_of_the_k_point_error": true, "anisotropy_field_T": 3.0, "magnetic_hardness_parameter": 1.62, "bound_on_the_energy_product_kJ_per_m3": 64, "spin_magnetisation_T": 0.57, "orbital_moments_μB": {"spins along b": {"Y": -0.016, "Co1": 0.078, "Co2": 0.09, "Al": -0.002}, "spins along a": {"Y": -0.006, "Co1": 0.079, "Co2": 0.072, "Al": -0.004}}}, "ground_state": {"method": "r²SCAN", "program": "dft", "energy_above_hull_meV_per_atom": 32, "magnetic_order": "ferromagnetic", "kind_of_order_is_decided_in_this_method": false}, "notes_on_the_results": {"notes": ["Spin–orbit coupling is added to the collinear state by second variation. In r²SCAN the spin moments within atomic spheres are Y −0.05, Co1 1.89, Co2 1.68 μB.", "The easiest direction is b. Spins along a cost 0.140 meV per magnetic atom more, and along c, the hardest, 0.288. The barrier between the first two is K = 0.67 MJ/m³, to within about 0.03 from the k-points and how they are summed.", "In meV per magnetic atom, the energy along a less that along b is made of +0.124 from spin–orbit coupling in second variation with smearing, +0.013 from removing the smearing and +0.004 from the dipolar fields between the atoms (without a sample's shape). Half the change in each element's spin–orbit energy is Y +0.048, Co +0.072, Al −0.001. That splits what two elements cause together equally between them, and would add up to the first part if second order were exact.", "Orbital moments are means over a site's atoms, projected on orthogonalised (Löwdin) atomic orbitals, in second variation, and positive where parallel to the atom's spin.", "The dipolar part is summed over the spin density of the run without spin–orbit coupling. It leaves out each atom's field on itself, taking an atom to be all the points that lie nearest to it.", "In its projected form, r²SCAN sees the spin density only along the direction that is being tested, so a tilt of the spins away from that direction has no exchange field. Symmetry lets the spins cant when they lie along some of these directions. The projected form leaves out the energy of that canting, which can exceed the whole anisotropy, and reverse its sign.", "The finest k-mesh has 3,200 points. The directions' energies are summed on it by tetrahedra, which have no smearing but converge more slowly with the k-mesh. The density, the spin and orbital moments and the elements' shares have a Gaussian smearing of 0.1 eV. The PAW data and the cutoff, of 561 eV, are the defaults of the DFT code.", "The remaining notes are on the crystal's structure and ground state.", "The magnetic order is undecided, since the lowest states are too close to rank with confidence."]}, "run_times": {"this_property": ["r²SCAN single point (8 atoms, 400 k-points, spin-polarised): 25 s on 4 vCPUs (Intel Xeon).", "NumPy and SciPy, dipolar sum over the spin density: 3 s on 4 vCPUs (Intel Xeon).", "r²SCAN single point with force-theorem magnetic anisotropy, continued from the converged state (8 atoms, 400 k-points, 3,200-point k-mesh for the non-self-consistent bands, spin-polarised): 2.8 min on 4 vCPUs (Intel Xeon).", "Together these used 13 vCPU-minutes."]}}